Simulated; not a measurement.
{"formula": "Ru3AuAl4", "space_group": "Pmmm", "property": "electric field gradients and quadrupole couplings", "method": {"name": "r²SCAN", "program": "dft", "known_error": "These runs use's own PAW data, which differ from the ground state's."}, "notes": ["The gradients are for atoms at rest. Vzz is the tensor's principal value of largest size. A coupling is the size of eQVzz/h, for the isotope's tabulated quadrupole moment Q (Stone, IAEA, INDC(NDS)-0833, 2021). A site's number counts its element's sites in the structure's order.", "Spin–orbit coupling is left out, which can move the gradients at and beside Au. In our tests it moved some heavy elements' by next to nothing, and Bi's in Bi₂Se₃ by over half."], "caution": "Some of these results are doubtful; see the notes after them.", "structure": {"cell": {"a": 3.087, "b": 4.198, "c": 8.479}, "sites": [["Ru", "1a", 0, 0, 0], ["Ru", "2r", 0, 0.5, 0.2602], ["Au", "1c", 0, 0, 0.5], ["Al", "1f", 0.5, 0.5, 0], ["Al", "1h", 0.5, 0.5, 0.5], ["Al", "2s", 0.5, 0, 0.2315]], "relaxed_in": "r²SCAN", "starting_structure": "a calculated one from the Alexandria database"}, "values": {"sites": {"Ru1": {"Vzz_1e21_V_per_m2": -0.96, "asymmetry": 0.87, "isotope": "101Ru", "quadrupole_coupling_size_MHz": 10.7, "highest_NQR_line_MHz": 2.89}, "Ru2": {"Vzz_1e21_V_per_m2": -1.44, "asymmetry": 0.12, "isotope": "101Ru", "quadrupole_coupling_size_MHz": 16.0, "highest_NQR_line_MHz": 4.8}, "Au": {"Vzz_1e21_V_per_m2": 34.3, "asymmetry": 0.24, "Vzz_axis": "along a", "isotope": "197Au", "quadrupole_coupling_size_MHz": 454, "highest_NQR_line_MHz": 229}, "Al1": {"Vzz_1e21_V_per_m2": -0.84, "asymmetry": 0.68, "isotope": "27Al", "quadrupole_coupling_size_MHz": 2.97, "highest_NQR_line_MHz": 0.828}, "Al2": {"Vzz_1e21_V_per_m2": 2.6, "asymmetry": 0.58, "isotope": "27Al", "quadrupole_coupling_size_MHz": 9.23, "highest_NQR_line_MHz": 2.62}, "Al3": {"Vzz_1e21_V_per_m2": 1.02, "asymmetry": 0.49, "isotope": "27Al", "quadrupole_coupling_size_MHz": 3.6, "highest_NQR_line_MHz": 1.04}}}, "ground_state": {"method": "r²SCAN", "program": "dft", "energy_above_hull_meV_per_atom": 0, "magnetic_order": "none"}, "notes_on_the_results": {"notes": ["By Löwdin's projections in the DFT code, Au's d orbitals hold 9.53 electrons, and dxy + dx²−y² − (dxz + dyz)/2 − dz² is −0.06, with z along the axis of Vzz. These counts move charge from anions to cations, so they compare only between sites with like neighbours, and to about 0.03 electron. A positive imbalance makes Vzz more positive, but uneven p orbitals, which aren't counted, often outweigh it.", "The gradient at Au is less sure than the known error says. Those of linear gold(I) were 11 to 38% too small, and those of square-planar gold(III) up to 1.9 mm/s off, most of all where the measured one is near zero.", "At Ru1, Ru2, Al1, Al2 and Al3, a coarser mesh of k-points may change the gradient by up to a quarter, or by 0.04 × 10²¹ V/m² where it is small.", "Where the asymmetry is near 1, Vzz's sign and axis say little."]}, "run_times": {"this_property": ["r²SCAN single point with electric field gradients (8 atoms, 3,458 k-points): 42 s on 4 vCPUs (Intel Xeon).", "r²SCAN single point with electric field gradients on a coarser k-mesh as a check (8 atoms, 1,650 k-points): 25 s on 4 vCPUs (Intel Xeon).", "r²SCAN single point (8 atoms, 792 k-points): 20 s on 4 vCPUs (AMD EPYC).", "Together these used 5.8 vCPU-minutes."]}}